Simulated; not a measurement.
{"formula": "HfCrFe", "space_group": "Imma", "property": "magnetocrystalline anisotropy and orbital moments", "method": {"name": "r²SCAN with spin–orbit coupling, in the projected form, by second variation, summed by tetrahedra, without the spins' canting", "program": "dft", "known_error": "On 20 ferromagnetic metals in our tests, given their measured structures and orders, it had the measured easy direction for 16 and the anisotropy constant within a factor of two for 10, but another order can reverse its sign. r²SCAN has no unique form for spins that can tilt. On 60 random magnets with small cells, in the DFT code but with smearing, older PAW data and coarser k-meshes, the spin–orbit part in its multicollinear form, which we trust less, differed from the projected form's by a median of 21%, and had the other sign for 6."}, "notes": ["In the calculated order, spins are opposed in all of the Cr–Cr pairs at 2.48 Å and in none of the Fe–Fe pairs at 2.51 Å. The real crystal's pattern can be another.", "The anisotropy field is 2K/M, the magnetic hardness is √(K/μ₀M²), and the bound on the energy product is for a coercivity as large as that field.", "With so heavy an element, second variation can be a third off a self-consistent result.", "The anisotropy is for 0 K, and includes the dipolar energy. We haven't tested the orbital moments against measurements.", "The remaining notes are on the crystal's structure and ground state.", "r²SCAN puts the magnetic metals Cr, Fe and Co too low in energy beside many of their compounds, so one that has been made can seem unstable, most of all where that element is among its competing phases.", "A non-collinear magnetic order, of which none was calculated, may be lower.", "r²SCAN can give a metal moments that are too large, or that the real one lacks, and can choose the wrong order."], "caution": "The crystal's structure or ground state is in some doubt; see the notes after the results.", "values": {"anisotropy_constant_MJ_per_m3": 2.77, "anisotropy_energy_meV_per_magnetic_atom": 0.39, "easy_axis": "[1 0 0.07]", "hard_axis": "b", "direction_is_clear_of_the_k_point_error": true, "anisotropy_field_T": 15, "magnetic_hardness_parameter": 4.08, "bound_on_the_energy_product_kJ_per_m3": 42, "spin_magnetisation_T": 0.46, "orbital_moments_μB": {"spins along [1 0 0.07]": {"Hf": -0.016, "Cr": -0.059, "Fe": 0.038}, "spins along [−0.15 0 1]": {"Hf": -0.02, "Cr": -0.039, "Fe": 0.052}}}, "structure": {"cell": {"a": 4.969, "b": 5.02, "c": 7.214}, "sites": [["Hf", "4e", 0, 0.25, 0.6254], ["Cr", "4c", 0.25, 0.25, 0.25], ["Fe", "4a", 0, 0, 0]], "relaxed_in": "r²SCAN", "starting_structure": "a calculated one from the Alexandria database"}, "ground_state": {"method": "r²SCAN", "program": "dft", "energy_above_hull_meV_per_atom": 93, "magnetic_order": "ferrimagnetic"}, "notes_on_the_results": {"notes": ["Spin–orbit coupling is added to the collinear state by second variation. In r²SCAN the spin moments within atomic spheres are Hf −0.26; Cr 2.17 and −2.01; Fe 2.26 μB. The magnetic atoms are taken to be those of Cr and Fe.", "The easiest direction is [1 0 0.07]. Spins along [−0.15 0 1] cost 0.389 meV per magnetic atom more, and along b, the hardest, 0.552. The barrier between the first two is K = 2.77 MJ/m³, to within about 0.05 from the k-points and how they are summed. The order has less symmetry than the crystal, and these directions are for one of its domains.", "In meV per magnetic atom, the energy along [−0.15 0 1] less that along [1 0 0.07] is made of +0.384 from spin–orbit coupling in second variation with smearing, +0.013 from removing the smearing and −0.008 from the dipolar fields between the atoms (without a sample's shape). Half the change in each element's spin–orbit energy is Hf +0.349, Cr +0.002, Fe +0.013. That splits what two elements cause together equally between them, and would add up to the first part if second order were exact.", "Orbital moments are means over a site's atoms, projected on orthogonalised (Löwdin) atomic orbitals, in second variation, and positive where parallel to the atom's spin.", "The dipolar part is summed over the spin density of the run without spin–orbit coupling. It leaves out each atom's field on itself, taking an atom to be all the points that lie nearest to it. With touching spheres as the atoms, it would be −0.010 meV per magnetic atom, in place of −0.008.", "In its projected form, r²SCAN sees the spin density only along the direction that is being tested, so a tilt of the spins away from that direction has no exchange field. Symmetry lets the spins cant when they lie along some of these directions. The projected form leaves out the energy of that canting, which can exceed the whole anisotropy, and reverse its sign.", "The finest k-mesh has 3,584 points. The directions' energies are summed on it by tetrahedra, which have no smearing but converge more slowly with the k-mesh. The density, the spin and orbital moments and the elements' shares have a Gaussian smearing of 0.1 eV. The PAW data and the cutoff, of 561 eV, are the defaults of the DFT code.", "The remaining notes are on the crystal's structure and ground state.", "In its magnetic order, a distortion strains the crystal by up to 2.7%, which is averaged out in the structure that is given."]}, "run_times": {"this_property": ["r²SCAN single point (6 atoms, 448 k-points, spin-polarised): 32 s on 4 vCPUs (Intel Xeon).", "NumPy and SciPy, dipolar sum over the spin density: 3 s on 4 vCPUs (Intel Xeon).", "r²SCAN single point with force-theorem magnetic anisotropy, continued from the converged state (6 atoms, 448 k-points, 3,584-point k-mesh for the non-self-consistent bands, spin-polarised): 5.3 min on 4 vCPUs (Intel Xeon).", "Together these used 24 vCPU-minutes."]}}